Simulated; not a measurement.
{"formula": "Ti4FeIr5", "space_group": "P4/mmm", "property": "magnetic ground state among collinear orders", "method": {"name": "r²SCAN", "program": "dft", "known_error": "On metals of V to Ni other than oxides and halides in our tests, it told rightly whether a magnet has a net moment or is an antiferromagnet in 82 of 96, made strong magnets' net moments 14% too large on average, and gave moments to 13 of 22 that have no magnetic order. Its competing phases and elements may have used any of our builds. Put on one zero, their energies agreed within 0.13 meV per atom in nine of ten, but about one magnetic run in fifty ended in another state."}, "notes": ["The moments are spins alone, and a site's is that within a sphere whose radius is about 0.4 of its atom's shortest bond.", "A label such as Ti1 counts that element's sites, in the structure's order.", "The values with spin–orbit coupling rest on a further run, with no atom moved and the spins started along c. All the others leave it out.", "Moments that are too large can reverse the polarisation's sign, as they do in iron.", "r²SCAN puts the magnetic metals Cr, Fe and Co too low in energy beside many of their compounds, so one that has been made can seem unstable, most of all where that element is among its competing phases.", "In our tests r²SCAN made most magnetic metals' net moments too large, a few by over half. A weak moment can be several times too large, and even a large one may not be real."], "caution": "Some of these results are doubtful; see the notes after them.", "values": {"magnetic_order": "ferromagnetic", "kind_of_order_is_decided_in_this_method": false, "net_moment_μB_per_formula_unit": 3.57, "magnetisation_T": 0.28, "site_moments_μB": {"Ti1": -0.1, "Ti2": -0.04, "Fe": 3.12, "Ir2": 0.42}, "spin_polarisation_at_fermi_level_percent": -15, "with_spin_orbit": {"sizes_of_spin_moments_μB": {"Fe": 3.11, "Ir": {"from": 0.13, "to": 0.42}}, "net_spin_moment_μB_per_formula_unit": 4.08}, "without_it_on_the_same_k_points": {"sizes_of_spin_moments_μB": {"Fe": 3.13, "Ir": {"from": 0.21, "to": 0.44}}, "net_spin_moment_μB_per_formula_unit": 4.14}, "list_of_orders": [{"order": "parallel spins", "energy_meV_per_magnetic_atom": 0}, {"order": "spins opposed in none of the Fe–Fe pairs at 3.18 Å, none at 4.50 Å and all at 14.46 Å", "energy_meV_per_magnetic_atom": 3.9}, {"order": "spins opposed in half of the Fe–Fe pairs at 3.18 Å, all at 4.50 Å and all at 14.46 Å", "energy_meV_per_magnetic_atom": 50}, {"order": "spins opposed in half of the Fe–Fe pairs at 3.18 Å, all at 4.50 Å and none at 14.46 Å", "energy_meV_per_magnetic_atom": 52}, {"order": "spins opposed in all of the Fe–Fe pairs at 3.18 Å, none at 4.50 Å and none at 14.46 Å", "energy_meV_per_magnetic_atom": 125}]}, "structure": {"cell": {"a": 3.184, "c": 14.448}, "sites": [["Ti", "2g", 0, 0, 0.1881], ["Ti", "2g", 0, 0, 0.3971], ["Fe", "1a", 0, 0, 0], ["Ir", "1d", 0.5, 0.5, 0.5], ["Ir", "2h", 0.5, 0.5, 0.0966], ["Ir", "2h", 0.5, 0.5, 0.2972]], "relaxed_in": "r²SCAN", "starting_structure": "a calculated one from the Alexandria database"}, "ground_state": {"method": "r²SCAN", "program": "dft", "energy_above_hull_meV_per_atom": 86}, "notes_on_the_results": {"notes": ["By their coarse meshes of k-points, the list's energies can be several meV off.", "The polarisation is averaged over about 0.1 eV, and is negative since it favours the minority spin.", "The magnetic order is undecided, since the lowest states are too close to rank with confidence. One of them has opposed spins and no net moment, and the values are for another.", "This is the lowest state found from ten collinear starts. The list's distances and energies, per Fe, are from rougher runs with fewer k-points, on the structure relaxed from parallel spins. With the two compared states relaxed and with the full k-points, the best other state lies 2.1 meV per Fe higher. The list leaves out further states, from +69 up."]}}